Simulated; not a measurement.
{"formula": "FePd2", "space_group": "I4/mmm", "property": "dilute substitutional solute", "of": {"solute": "Ge"}, "method": {"name": "r²SCAN supercell, relaxed in a fixed cell and corrected for its strain", "program": "dft", "known_error": "In pure non-magnetic metals, plain r²SCAN missed 22 measured heats of solution by 0.13 eV on average and up to 0.5, 32 changes of volume by 0.6 Å³ and up to 3.8, with transition metals' the worst, and 18 bindings with a vacancy by 0.07 eV and up to 0.2, and all three heats at saturation were 0.3 to 0.7 eV too high; no compound was checked; no magnet was checked in this functional."}, "notes": ["One atom of Ge took the place of one of Fe or Pd in a ferromagnetic supercell of 51 atoms that repeats every 9.8 Å, and the atoms were relaxed in the fixed cell. Each of two unlike sites was calculated.", "The remaining notes are on the crystal's structure and ground state.", "r²SCAN can give a metal moments that are too large, or that the real one lacks, and can choose the wrong order."], "structure": {"cell": {"a": 2.745, "c": 11.269}, "sites": [["Fe", "2a", 0, 0, 0], ["Pd", "4e", 0, 0, 0.3418]], "relaxed_in": "r²SCAN", "starting_structure": "a calculated one from the Alexandria database"}, "values": {"replaces": "Fe", "heat_of_solution_from_its_element_eV": -0.93, "chemical_potential_of_the_replaced_atom_for_that_heat_from_its_element_eV": -0.19, "heat_of_solution_at_saturation_eV": 0.34, "change_of_volume_Å3_per_solute_atom": 2.3}, "ground_state": {"method": "r²SCAN", "program": "dft", "energy_above_hull_meV_per_atom": 0, "magnetic_order": "ferromagnetic"}, "notes_on_the_results": {"notes": ["Its heat of solution on Fe is −0.93 eV, counted from Ge (space group Fd-3m), so dissolving it gives off heat. That is for the growth of the host that favours the solute most, with a chemical potential, counted from the element at 0 K, of −0.19 eV for Fe, in equilibrium with solid Fe₂Pd₇ (structure by analogy). The heat would be −0.47 eV on Pd, in the growth that favours each. So those differences needn't be site preferences. The Ge prefers the site of Fe to that of Pd by 0.55 eV where the host is grown poorest in Fe, and the site of Fe to that of Pd by 0.27 eV where it is poorest in Pd. At saturation the heat on Fe is 0.34 eV, with chemical potentials, counted from the elements at 0 K, of −1.08 eV for Ge and 0.00 eV for Fe, in equilibrium with solid Pd₂Ge from the Materials Project. The higher the heat at saturation, the less dissolves.", "With the Ge on Fe, relaxing moves the nearest atoms: 8 Pd by 0.06 Å inwards; 4 Fe by 0.18 Å outwards. The Ge stays on the site, and as nearest neighbours has 8 Pd at 2.57 Å and 4 Fe at 2.92 Å. By the cell's stress and the host's bulk modulus, each atom of Ge would swell the crystal by 2.3 Å³, or 16% of a mean atom's volume. The Ge has next to no moment. It changes the crystal's net moment by −3.99 μB.", "On Pd the Ge would change the volume by +0.1 Å³, and has 8 Pd at 2.66 to 2.72 Å and 4 Fe at 2.79 Å.", "No site between the atoms was calculated. Each cell was relaxed again after the Ge had been pushed 0.3 Å off its place, so that no symmetry could hold it. That gained no more than 0.02 eV. A lower form may still have been missed. Zero-point motion and the entropy of vibrations are left out."]}, "run_times": {"this_property": ["Choice of a supercell: 4 s on 16 vCPUs (AMD EPYC).", "r²SCAN single point, 5 runs (spin-polarised): from 31 s (3 atoms, 3,264 k-points) to 8.6 min (51 atoms, 192 k-points) on 16 vCPUs, summing to 15 min.", "r²SCAN relaxation in a fixed cell, 6 runs (51 atoms, 3×3×3 k-mesh, spin-polarised): from 77 s to 7.1 min (both of those: 5 steps) on 16 vCPUs (Intel Xeon), summing to 22 min.", "Together these used 9.8 vCPU-hours.", "Its runs, timed or not, include those on the perfect crystal, but not any shared ones behind its elements' energies and its competing phases."]}}